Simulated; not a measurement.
{"formula": "La2OS2", "space_group": "P2_1/c", "property": "Seebeck coefficient against doping and temperature", "of": {"carriers": "electrons"}, "method": {"name": "Boltzmann equation at a constant relaxation time, on HSE06's bands with spin–orbit coupling, as our own script fitted them to its levels and r²SCAN's", "program": "The DFT code and BoltzTraP2 26.3.1", "known_error": "In our only tests with gaps over 1 eV in r²SCAN, on three oxides and TiCoSb, whose gaps reach 2.2 eV, it fell short of all 14 measured coefficients, typically by a third. Our checks add no k-points between the lines that a note describes, so a value can occasionally be off by several times what they show, above all where many bands cross near an edge, as in a supercell."}, "notes": ["Each mass is that of one parabolic band with as many electrons and the same conductivity or Seebeck coefficient.", "The values without an axis are for grains of all orientations side by side. In so low a symmetry the axes are the conductivity's principal ones, which are found anew at each doping and temperature.", "While one sign of carrier conducts, the coefficient depends on how the relaxation time changes with energy, and not on its length. The second set of values has scattering in proportion to the density of states, which in doped crystals missed measurements by more, nearly always falling short, and sometimes had the wrong sign.", "The highest power factor is sought among the dopings of 10¹⁷ to 10²¹ per cm³ that give the coefficient the carriers' own sign, and leave the Fermi level within 0.5 eV of the gap.", "Doping only moves the Fermi level in the static crystal's bands, which is crude at 10²¹ per cm³. Phonon drag and polarons are left out, and whether the crystal can be so doped or so heated isn't calculated.", "The remaining notes are on the crystal's structure and ground state.", "The gap in r²SCAN is typically 20 to 30% too narrow, by our tests."], "caution": "The crystal's structure or ground state is in some doubt; see the notes after the results.", "values": {"net_doping_per_cm3": [1e+18, 1e+19, 1e+20, 1e+21], "seebeck_coefficient_microvolt_per_K": {"300 K": [-642, -444, -251, -92], "600 K": [-727, -529, -332, -144], "900 K": [-762, -564, -366, -169]}, "seebeck_coefficient_with_scattering_by_density_of_states_microvolt_per_K": {"300 K": [-586, -388, -198, -64], "600 K": [-691, -493, -298, -132], "900 K": [-748, -550, -354, -171]}, "seebeck_coefficient_by_axis_microvolt_per_K": {"best conducting": {"300 K": [-654, -456, -263, -104], "600 K": [-742, -543, -346, -157], "900 K": [-775, -576, -378, -180]}, "second": {"300 K": [-627, -429, -235, -62], "600 K": [-695, -497, -299, -106], "900 K": [-728, -530, -331, -134]}, "third": {"300 K": [null, null, null, null], "600 K": [null, null, null, -152], "900 K": [-766, -568, -370, -174]}}, "conductivity_over_relaxation_time_1e18_per_ohm_m_s": {"300 K": [0.016, 0.16, 1.6, 13], "600 K": [0.013, 0.13, 1.3, 12], "900 K": [0.012, 0.12, 1.2, 11]}, "conductivity_over_relaxation_time_by_axis_1e18_per_ohm_m_s": {"best conducting": {"300 K": [0.028, 0.28, 2.8, 25], "600 K": [0.026, 0.26, 2.6, 24], "900 K": [0.024, 0.24, 2.4, 23]}, "second": {"300 K": [0.018, 0.18, 1.7, 12], "600 K": [0.012, 0.12, 1.2, 8.9], "900 K": [0.009, 0.09, 0.88, 7.2]}, "third": {"300 K": [null, null, null, 1.8], "600 K": [null, null, null, 1.8], "900 K": [0.0018, 0.018, 0.18, 1.7]}}, "fermi_level_above_the_conduction_band_bottom_eV": {"300 K": [-0.13, -0.07, -0.01, 0.09], "600 K": [-0.32, -0.2, -0.08, 0.07], "900 K": [-0.53, -0.35, -0.17, 0.04]}, "conductivity_mass_in_electron_masses": {"300 K": [1.7, 1.7, 1.8, 2.2], "600 K": [2.1, 2.1, 2.2, 2.4], "900 K": [2.4, 2.4, 2.4, 2.6]}, "seebeck_mass_in_electron_masses": {"300 K": [3.2, 3.2, 3.2, 3.3], "600 K": [3.0, 3.0, 3.0, 2.9], "900 K": [2.7, 2.7, 2.7, 2.4]}, "highest_power_factor_over_relaxation_time_1e10_W_per_m_K2_s": {"300 K": 13, "600 K": 25, "900 K": 31}, "doping_at_that_power_factor_per_cm3": {"300 K": 4e+20, "600 K": 7e+20, "900 K": 9e+20}, "seebeck_coefficient_at_that_power_factor_microvolt_per_K": {"300 K": -150, "600 K": -171, "900 K": -182}, "gap_of_these_bands_eV": 3.32}, "structure": {"cell": {"a": 8.712, "b": 7.338, "c": 7.202, "beta": 98.09}, "sites": [["La", "4e", 0.083, 0.1306, 0.3098], ["La", "4e", 0.3606, 0.5558, 0.2474], ["O", "4e", 0.117, 0.0876, 0.65], ["S", "4e", 0.1717, 0.6522, 0.554], ["S", "4e", 0.421, 0.2269, 0.4731]], "relaxed_in": "r²SCAN", "starting_structure": "a calculated one from the Materials Project"}, "ground_state": {"method": "r²SCAN", "program": "dft", "energy_above_hull_meV_per_atom": 0, "magnetic_order": "none"}, "notes_on_the_results": {"notes": ["The bands are r²SCAN's, corrected by a fit to HSE06's own levels at 36 k-points. Near the edges the fit misses a point that is left out of it by about 3 meV, on average.", "The bands have a gap of 3.32 eV, against a gap of 2.74 eV in r²SCAN with spin–orbit coupling. HSE06 places f bands only roughly, so these results would be unreliable if the narrow f bands of La lay near a band edge, which this calculation doesn't tell.", "Within 0.3 eV of their bottom, the conduction bands have minima at a point near k = (0.48, 0.4, 0) (2 valleys). Here k is in the reciprocal axes of the conventional cell. Valleys with a barrier of under 15 meV between them count as one. Where two bands cross, the interpolation can make the crossing look like a valley.", "The sums count the calculated bands' states within 1.2 eV of the band edges, with BoltzTraP2's limit on the Fermi function's argument (fd._FD_XMAX) set to 60. For the second set, our script finds the mean squared velocity at each energy in bins of 0.005 meV, on up to eight randomly shifted k-meshes.", "BoltzTraP2 interpolated the bands from 994 k-points that symmetry leaves distinct, and misses further points near the edges by about 1 meV. The crystal's lattice planes lie up to 8.6 Å apart, so each k-point near a band edge was put on a line of 16 across the zone, at right angles to those planes. As a check, the sums were repeated with lines of half as many, and with a Fourier series that is smoother from one line to the next, each time with other random shifts. That changes the given tables of Seebeck coefficients and conductivities by 5% or less, with a coefficient's size taken as at least 86 μV/K and at most 500. Any that it changes by over 5%, or doesn't give, is null, as is an axis's coefficient wherever its conductivity is. So is any mass or power factor that rests on one, or itself changes by over 10%, or whose best doping isn't settled.", "The remaining notes are on the crystal's structure and ground state.", "Learned potentials relaxed some other structures of this formula and put them higher, and DFT didn't calculate them, so one may still be lower."]}, "run_times": {"this_property": ["r²SCAN+SOC single point with band energies, 8 runs (20 atoms, 24 k-points): from 32 s (bands at 5 k-points) to 86 s (bands at 79 k-points) on 16 vCPUs, summing to 6.7 min.", "Gaussian-process model of a hybrid's correction to the bands, 3 runs: 2 to 3 s each on 4 vCPUs (Intel Xeon), summing to 7 s.", "HSE06+SOC single point with band energies, 3 runs (20 atoms, 12 k-points, light settings): from 85 s (bands at 12 k-points) to 3.5 min (bands at 9 k-points) on 32 vCPUs, summing to 7.9 min.", "r²SCAN+SOC single point with band energies, 9 runs (20 atoms, 24 k-points): from 1.9 min (bands at 76 k-points) to 4.5 min (bands at 77 k-points) on 16 vCPUs (Intel Xeon), summing to 23 min.", "BoltzTraP2, band interpolation and Boltzmann transport, 3 runs (20 atoms, 17 bands): from 26 s (501 irreducible k-points) to 28 s (994 irreducible k-points) on 4 vCPUs (Intel Xeon), summing to 80 s.", "BoltzTraP2, band interpolation and search for valleys (20 atoms, 17 bands, 309 irreducible k-points): 4 s on 4 vCPUs (Intel Xeon).", "Together these used 12 vCPU-hours."]}}